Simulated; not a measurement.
{"formula": "ScRh6GeP3", "space_group": "P-6", "property": "relaxed structure and formation energy", "method": {"name": "r²SCAN", "program": "dft", "known_error": "On compounds other than oxides and halides in our tests, it missed measured formation enthalpies by 0.06 eV per atom and volumes by 1.6% on average. Its competing phases and elements may have used any of our builds. Put on one zero, their energies agreed within 0.13 meV per atom in nine of ten, but about one magnetic run in fifty ended in another state."}, "notes": ["A learned potential took the relaxation's first steps, and DFT finished it. No distortion of lower symmetry was looked for, except any that an order of spins or orbitals brings, so the crystal may be unstable against one.", "The hull is built from a list of measured and predicted phases of these elements, in the same method. Most of those were relaxed by a learned potential and then loosely by DFT, which in a few left the potential's cell as it was.", "In our tests the cohesive energies of 22 transition metals missed by 0.4 eV per atom on average, and a compound carries its elements' errors in proportion.", "The states at the Fermi level are averaged over about 0.1 eV.", "A label such as Rh1 counts that element's sites, in the structure's order.", "Our list of phases has no other structure of this formula, so none was compared."], "structure": {"cell": {"a": 7.041, "c": 3.683}, "sites": [["Sc", "1a", 0, 0, 0], ["Rh", "3j", 0.4962, 0.0773, 0], ["Rh", "3k", 0.1669, 0.7848, 0.5], ["Ge", "1c", "1/3", "2/3", 0], ["P", "3k", 0.3638, 0.1667, 0.5]], "relaxed_in": "r²SCAN", "before_relaxation": {"source": "a calculated one, made by putting other elements into a structure from the Materials Project or the Crystallography Open Database and relaxing it with the learned potential PET-OMat", "space_group": "P-6", "cell": {"a": 7.121, "c": 3.604}, "sites": [["Sc", "1a", 0, 0, 0], ["Rh", "3j", 0.5258, 0.0746, 0], ["Rh", "3k", 0.1807, 0.8062, 0.5], ["Ge", "1c", "1/3", "2/3", 0], ["P", "3k", 0.3748, 0.1841, 0.5]]}}, "values": {"formation_energy_eV_per_atom": -0.914, "energy_above_hull_meV_per_atom": 29, "cohesive_energy_eV_per_atom": 5.52, "band_gap_eV": 0.0, "states_at_fermi_level_per_eV_per_atom": 0.44, "unenhanced_sommerfeld_coefficient_mJ_per_K2_per_mol_of_atoms": 1.04, "density_g_per_cm3": 8.69, "volume_Å3_per_atom": 14.38, "magnetic_order": "none", "dimensions_of_bonding": 3, "is_polar": false, "nearest_neighbours_Å": {"Rh–P": 2.23, "Rh–Ge": 2.52, "Sc–P": 2.89}, "neighbours": {"Sc": "6 P at 2.89 Å, 9 Rh (6 at 2.97 and 3 at 3.26 Å) and 2 Sc at 3.68 Å [ScP₆ trigonal prism]", "Rh1": "4 P (2 at 2.29 and 2 at 2.78 Å), 1 Ge at 2.52 Å, 6 Rh (2 at 2.75, 2 at 2.87 and 2 at 2.92 Å) and 1 Sc at 3.26 Å", "Rh2": "2 P at 2.23 and 2.33 Å, 2 Ge at 2.54 Å, 6 Rh (2 at 2.87, 2 at 2.92 and 2 at 3.02 Å) and 2 Sc at 2.97 Å", "Ge": "9 Rh (3 at 2.52 and 6 at 2.54 Å) [tricapped trigonal prism]", "P": "6 Rh (4 at 2.23 to 2.33 and 2 at 2.78 Å) and 2 Sc at 2.89 Å"}, "shortest_distances_of_other_pairs_Å": {"Ge–Ge": 3.68}, "lowest_mixture_of_other_formulas": [{"formula": "Rh2P", "space_group": "Fm-3m", "share_of_atoms": 0.545, "formation_energy_eV_per_atom": -0.844, "structure_is_from": "the Materials Project"}, {"formula": "ScRhP", "space_group": "Pnma", "share_of_atoms": 0.273, "formation_energy_eV_per_atom": -1.396, "structure_is_by_analogy": true}, {"formula": "RhGe", "space_group": "Pnma", "share_of_atoms": 0.182, "formation_energy_eV_per_atom": -0.558, "structure_is_from": "the Materials Project"}], "energy_above_that_mixture_meV_per_atom": 29}, "notes_on_the_results": {"notes": ["Through its 6 P, Sc shares faces with 2 Sc, edges with 12 Rh, and corners with 12 Rh. Through its 4 P, Rh1 shares edges with 2 Sc and 4 Rh, and corners with 4 Sc and 12 Rh (Rh–P–Rh 70 to 138°). Through its 2 P, Rh2 shares edges with 2 Sc, and corners with 10 Rh (Rh–P–Rh 70 to 138°). That count leaves out Ge.", "The formation energy is relative to hcp Sc (ferromagnetic in r²SCAN, unlike the real metal; the moments lower that metal by about 40 meV per Sc atom), fcc Rh, diamond Ge and black P (measured enthalpies usually start from red P or else from white P, which lies higher).", "No lower state came from starting with parallel spins."]}, "run_times": {"relaxation_and_ground_state": ["r²SCAN single point, 5 runs (11 atoms): from 13 s (250 k-points, light settings) to 30 s (686 k-points) on 4 vCPUs (AMD EPYC), summing to 1.7 min.", "r²SCAN relaxation (11 atoms, 270 k-points, 6 steps): 13 s on 16 vCPUs (AMD EPYC).", "r²SCAN single point with band energies (11 atoms, 396 k-points, bands at 192 k-points): 19 s on 16 vCPUs (AMD EPYC).", "Together these used 15 vCPU-minutes."]}}